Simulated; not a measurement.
{"formula": "La3Rh4Ga2Si2", "space_group": "Immm", "property": "relaxed structure and formation energy", "method": {"name": "r²SCAN", "program": "dft", "known_error": "On alloys and other crystals with few anions or none in our tests, it missed measured formation enthalpies by 0.05 eV per atom and volumes by 1.5% on average. Its competing phases and elements may have used one too. Put on one zero, their energies agreed within 0.13 meV per atom in nine of ten, but about one magnetic run in fifty ended in another state."}, "notes": ["A learned potential took the relaxation's first steps, and DFT finished it. No distortion of lower symmetry was looked for, except any that an order of spins or orbitals brings, so the crystal may be unstable against one.", "The hull is built from a list of measured and predicted phases of these elements, in the same method. Most of those were relaxed by a learned potential and then loosely by DFT, which in a few left the potential's cell as it was.", "In our tests the cohesive energies of 22 transition metals missed by 0.4 eV per atom on average, and a compound carries its elements' errors in proportion.", "The states at the Fermi level are averaged over about 0.1 eV.", "A label such as La1 counts that element's sites, in the structure's order.", "The formation energy is relative to double hcp La, fcc Rh, α-Ga and diamond Si.", "Our list of phases has no other structure of this formula, so none was compared."], "caution": "Some of these results are doubtful; see the notes after them.", "structure": {"cell": {"a": 4.172, "b": 4.135, "c": 25.681}, "sites": [["La", "2a", 0, 0, 0], ["La", "4j", 0.5, 0, 0.3543], ["Rh", "4i", 0, 0, 0.2497], ["Rh", "4j", 0.5, 0, 0.1081], ["Ga", "4i", 0, 0, 0.4493], ["Si", "4j", 0.5, 0, 0.2025]], "relaxed_in": "r²SCAN", "before_relaxation": {"source": "a calculated one, made by putting other elements into a structure from the Materials Project or the Crystallography Open Database and relaxing it with the learned potential PET-OMat", "space_group": "Immm", "cell": {"a": 4.13, "b": 4.21, "c": 25.739}, "sites": [["La", "2a", 0, 0, 0], ["La", "4j", 0.5, 0, 0.3527], ["Rh", "4i", 0, 0, 0.2501], ["Rh", "4j", 0.5, 0, 0.1069], ["Ga", "4i", 0, 0, 0.4489], ["Si", "4j", 0.5, 0, 0.2016]]}}, "values": {"formation_energy_eV_per_atom": -0.998, "energy_above_hull_meV_per_atom": 5, "cohesive_energy_eV_per_atom": 5.41, "band_gap_eV": 0.0, "states_at_fermi_level_per_eV_per_atom": 0.59, "unenhanced_sommerfeld_coefficient_mJ_per_K2_per_mol_of_atoms": 1.4, "density_g_per_cm3": 7.68, "volume_Å3_per_atom": 20.14, "magnetic_order": "ferromagnetic", "kind_of_order_is_decided_in_this_method": false, "net_moment_μB_per_formula_unit": 0.33, "dimensions_of_bonding": 3, "is_polar": false, "nearest_neighbours_Å": {"Rh–Si": 2.4, "Rh–Ga": 2.54, "La–Rh": 3.09, "La–Ga": 3.21}, "neighbours": {"La1": "8 Ga at 3.21 Å and 4 Rh at 3.47 Å", "La2": "8 Rh (4 at 3.09, 2 at 3.38 and 2 at 3.40 Å), 2 Ga at 3.21 Å and 4 Si at 3.28 Å [1 more Si at 3.90 Å]", "Rh1": "4 Si (2 at 2.40 and 2 at 2.41 Å), 4 Rh at 2.94 Å and 4 La (2 at 3.38 and 2 at 3.40 Å)", "Rh2": "1 Si at 2.42 Å, 2 Ga at 2.54 Å and 6 La (4 at 3.09 and 2 at 3.47 Å)", "Ga": "2 Rh at 2.54 Å, 1 Ga at 2.60 Å and 6 La at 3.21 Å", "Si": "5 Rh (2 at 2.40, 2 at 2.41 and 1 at 2.42 Å) and 4 La at 3.28 Å [1 more La at 3.90 Å]"}, "shortest_distances_of_other_pairs_Å": {"Si–Si": 3.82}, "lowest_mixture_of_other_formulas": [{"formula": "LaRh2Si", "space_group": "Cmcm", "share_of_atoms": 0.727, "formation_energy_eV_per_atom": -1.071, "structure_is_by_analogy": true}, {"formula": "LaGa2", "space_group": "P6/mmm", "share_of_atoms": 0.273, "formation_energy_eV_per_atom": -0.819, "structure_is_from": "the Materials Project"}], "energy_above_that_mixture_meV_per_atom": 5}, "notes_on_the_results": {"notes": ["The magnetic order is undecided, since no order with opposed spins was tried. DFT often gives a metal weak moments that the real one lacks, so this one's may not be real."]}, "run_times": {"relaxation_and_ground_state": ["The learned potential PET-MAD, first guess at the structure, which DFT may not use (11 atoms): 11 s on 4 vCPUs (Intel Xeon).", "r²SCAN single point, 5 runs (11 atoms): from 15 s (144 k-points, light settings) to 37 s (400 k-points) on 4 vCPUs (AMD EPYC), summing to 2.1 min.", "r²SCAN single point (11 atoms, 400 k-points, spin-polarised): 29 s on 16 vCPUs (AMD EPYC).", "r²SCAN relaxation, 2 runs (11 atoms, spin-polarised, 5 steps): 23 s (200 k-points) and 43 s (400 k-points) on 16 vCPUs (AMD EPYC).", "r²SCAN single point with band energies (11 atoms, 400 k-points, bands at 174 k-points, spin-polarised): 40 s on 16 vCPUs (AMD EPYC).", "Together these used 45 vCPU-minutes."]}}